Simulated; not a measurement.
{"formula": "Y3FeO6", "space_group": "Cmc2_1", "property": "electronic permittivity and Born charges", "method": {"name": "HSE06 perturbation theory, with the ions held, on the structure from r²SCAN+U (U = 2.5 eV on Fe), in its magnetic order", "program": "dft", "known_error": "In our tests of HSE06 on 15 magnetic insulators, beside four in which it gave no value or didn't finish, the electronic permittivity was typically 6% from the measured one, and no crystal's mean error was much over 10%, except in two compounds of Eu, whose values were 20 and 51% too high."}, "notes": ["The indices and the reflectance, at normal incidence, hold well below the gap and above the vibrations, and the polarisability is by Clausius and Mossotti's relation. A single permittivity is a mean over directions, and the single index and the reflectance follow from the mean electronic permittivity. The principal indices are listed lowest first, and the birefringence is their spread.", "Tensors have x along a and y in the plane of a and b, and a Born tensor is that of the atom at its site's listed position, with a row for each direction of the field. An element's sites are numbered in the structure's order.", "The structure's stability wasn't tested in HSE06.", "The remaining notes are on the crystal's structure and ground state.", "In our tests on oxides, the gap in r²SCAN with a U missed measured ones by 0.5 eV on average, and was about as often too wide as too narrow.", "r²SCAN+U can choose the wrong magnetic order, or give one to a crystal that really has none."], "caution": "Some of these results are doubtful; see the notes after them.", "values": {"electronic_permittivity": 3.92, "refractive_index": 1.98, "principal_refractive_indices": [1.963, 1.965, 2.012], "birefringence": 0.049, "reflectance_below_the_gap": 0.108, "electronic_polarisability_Å3_per_formula_unit": 15.7, "electronic_permittivity_tensor": [[3.85, 0, 0], [0, 3.86, 0], [0, 0, 4.05]], "born_charges_e": [{"site": "Y1", "mean": 3.68, "tensor": [[3.44, 0, 0], [0, 3.74, -0.21], [0, -0.06, 3.85]]}, {"site": "Y2", "mean": 3.79, "tensor": [[3.92, 0.31, 0.31], [0.16, 3.68, -0.03], [0.03, -0.08, 3.76]]}, {"site": "Fe", "mean": 2.71, "tensor": [[2.38, 0, 0], [0, 2.51, -0.05], [0, 0.06, 3.24]]}, {"site": "O1", "mean": -2.4, "tensor": [[-1.95, 0, 0], [0, -2.12, -0.06], [0, -0.07, -3.14]]}, {"site": "O2", "mean": -2.21, "tensor": [[-2.03, 0, 0], [0, -2.58, -0.05], [0, -0.05, -2.02]]}, {"site": "O3", "mean": -2.23, "tensor": [[-2.31, 0.4, -0.14], [0.47, -2.28, -0.1], [-0.05, -0.09, -2.1]]}, {"site": "O4", "mean": -2.44, "tensor": [[-2.53, -0.11, -0.2], [-0.05, -2.18, -0.13], [-0.12, -0.14, -2.63]]}]}, "structure": {"cell": {"a": 8.841, "b": 11.089, "c": 5.436}, "sites": [["Y", "4a", 0, 0.1024, 0], ["Y", "8b", 0.1932, 0.3946, 0.0464], ["Fe", "4a", 0, 0.3077, 0.5762], ["O", "4a", 0, 0.2839, 0.233], ["O", "4a", 0, 0.4611, 0.733], ["O", "8b", 0.1582, 0.236, 0.758], ["O", "8b", 0.1607, 0.0166, 0.2734]], "relaxed_in": "r²SCAN+U (U = 2.5 eV on Fe)", "starting_structure": "a calculated one from the Alexandria database"}, "ground_state": {"method": "r²SCAN+U", "program": "dft", "energy_above_hull_meV_per_atom": 16, "magnetic_order": "ferromagnetic"}, "notes_on_the_results": {"notes": ["Those differ slightly, which adds to the error of any difference between the runs, and can by itself fail a check.", "The field's k-mesh was a little too coarse. So HSE06's response is corrected by half of the change that PBEsol+U shows from that mesh to a converged one, since HSE06's electronic permittivity changed by about that share in our tests. Uncorrected, the mean electronic permittivity is 3.86."]}, "run_times": {"this_property": ["HSE06 single point (20 atoms, 8 k-points, spin-polarised): 25 s on 16 vCPUs (AMD EPYC).", "HSE06 DFPT permittivity and Born charges with their ground state (20 atoms, 8 k-points, spin-polarised): 14 min on 16 vCPUs (AMD EPYC).", "PBEsol+U single point (20 atoms, 48 k-points, spin-polarised): 24 s on 4 vCPUs (AMD EPYC).", "PBEsol+U single point (20 atoms, 180 k-points, spin-polarised): 19 s on 16 vCPUs (AMD EPYC).", "PBEsol+U single point with band energies, 3 runs (20 atoms, 180 k-points, spin-polarised): from 15 s (bands at 15 k-points) to 31 s (bands at 68 k-points) on 16 vCPUs (AMD EPYC), summing to 67 s.", "PBEsol+U DFPT permittivity and Born charges with their ground state (20 atoms, 8 k-points, spin-polarised): 2.2 min on 4 vCPUs (AMD EPYC).", "PBEsol+U DFPT permittivity and Born charges with their ground state (20 atoms, 54 k-points, further k-points of its own for the field's response, spin-polarised): 36 s on 16 vCPUs (AMD EPYC).", "Together these used 4.6 vCPU-hours."]}}